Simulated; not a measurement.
{"formula": "Li2AlF5", "space_group": "Cmcm", "property": "phonon spectrum", "method": {"name": "harmonic phonons by finite displacements in r²SCAN", "program": "Our DFT code for the forces and phonopy 4.13 for the interpolation, with our own scripts for the force constants and sums", "known_error": "In our tests of r²SCAN, 11 of 136 crystals with a measured structure had an imaginary mode, and in 7 crystals whose lowest mode was at 20i to 73i cm⁻¹, VASP's lay within 9 cm⁻¹ of it."}, "notes": ["The force constants are from frozen waves at 6 distinct wavevectors, on a superlattice that is at least 7 Å across.", "The LO–TO splitting is from Born charges and ε∞ found by perturbation theory in our DFT code with r²SCAN.", "The optical frequencies at Γ are without the shift of the longitudinal modes.", "The zone's boundary is listed only where a wave doubles the cell.", "The dispersion's lines are in the reciprocal axes of the conventional cell, and run from Γ up to the wave that doubles the primitive cell. A point with * is interpolated, which is least sure for the lowest branches, and can make a real mode imaginary. At ζ = 0 the longitudinal modes have their shift for that direction. On a superlattice under 10 Å across, a low mode with * can be off by half or more, as one was in our test of HfVGe.", "A negative frequency is an imaginary one.", "Wavevectors q are in the reciprocal axes of the conventional cell. After ≡ comes the shortest equivalent one.", "The remaining notes are on the crystal's structure and ground state.", "The gap of a halide in r²SCAN is typically 25 to 35% too narrow, by our tests."], "caution": "Some of these results are doubtful; see the notes after them.", "values": {"has_imaginary_modes": true, "most_imaginary_frequency_cm-1": -35, "most_imaginary_at": "Γ", "highest_frequency_cm-1": 763, "optical_frequencies_at_gamma_cm-1": [-35, 70, 71, 80, 167, 177, 182, 196, 198, 213, 219, 224, 234, 235, 258, 284, 287, 305, 316, 321, 338, 354, 362, 363, 371, 372, 379, 393, 398, 402, 413, 425, 447, 463, 475, 483, 505, 541, 581, 628, 635, 646, 660, 660, 738], "highest_longitudinal_frequency_at_gamma_cm-1": 763, "frequencies_at_zone_boundary_cm-1": {"q = (1/2, 1/2, 0)": [-11, 11, 49, 56, 95, 117, 134, 142, 149, 189, 210, 216, 246, 251, 266, 268, 295, 303, 304, 321, 353, 357, 361, 364, 372, 379, 381, 384, 395, 397, 402, 404, 424, 443, 448, 451, 471, 476, 495, 496, 595, 608, 628, 631, 640, 658, 665, 667], "q = (1/2, 1/2, 1/2)": [23, 23, 60, 60, 100, 100, 145, 145, 164, 164, 213, 213, 251, 251, 263, 263, 302, 302, 319, 319, 349, 349, 363, 363, 373, 373, 378, 378, 398, 398, 404, 404, 425, 425, 451, 451, 480, 480, 499, 499, 606, 606, 620, 620, 650, 650, 669, 669], "q = (0, 0, 1/2)": [37, 37, 53, 53, 58, 58, 117, 117, 182, 182, 197, 197, 219, 219, 230, 230, 235, 235, 311, 311, 311, 311, 337, 337, 357, 357, 366, 366, 376, 376, 391, 391, 414, 414, 446, 446, 484, 484, 503, 503, 567, 567, 638, 638, 660, 660, 743, 743], "q = (1, 0, 0) ≡ (0, 1, 0)": [66, 89, 108, 121, 127, 128, 135, 137, 170, 175, 196, 198, 202, 207, 212, 225, 228, 259, 273, 280, 284, 303, 304, 327, 334, 354, 361, 371, 375, 375, 378, 391, 421, 422, 444, 454, 461, 497, 519, 532, 572, 616, 646, 647, 660, 660, 683, 722], "q = (1, 0, 1/2) ≡ (0, 1, 1/2)": [92, 92, 98, 98, 111, 111, 156, 156, 172, 172, 196, 196, 208, 208, 231, 231, 231, 231, 273, 273, 306, 306, 321, 321, 327, 327, 358, 358, 375, 375, 380, 380, 414, 414, 463, 463, 488, 488, 526, 526, 606, 606, 626, 626, 660, 660, 707, 707]}, "dispersion_cm-1": {"(ζ, 0, 0)": {"ζ = 0": [-35, 0, 0, 0, 70, 71, 80, 167, 177, 182, 196, 198, 213, 219, 224, 234, 243, 258, 284, 287, 306, 316, 321, 338, 354, 362, 363, 371, 372, 393, 398, 402, 413, 425, 447, 463, 475, 483, 505, 522, 541, 581, 628, 635, 646, 660, 738, 763], "ζ = 1/12*": [-35, 20, 27, 61, 71, 75, 100, 146, 175, 178, 185, 196, 207, 225, 234, 252, 255, 262, 284, 285, 307, 324, 334, 339, 354, 354, 362, 374, 380, 393, 397, 405, 412, 425, 449, 463, 475, 484, 500, 517, 546, 570, 622, 627, 645, 677, 733, 760], "ζ = 1/2*": [27, 34, 54, 60, 76, 98, 139, 147, 151, 189, 213, 219, 239, 248, 263, 265, 303, 311, 319, 325, 341, 353, 356, 366, 371, 373, 378, 384, 396, 403, 403, 407, 409, 441, 456, 457, 474, 475, 487, 498, 599, 616, 621, 624, 642, 661, 663, 668], "ζ = 1": [66, 89, 108, 121, 127, 128, 135, 137, 170, 175, 196, 198, 202, 207, 212, 225, 228, 259, 273, 280, 284, 303, 304, 327, 334, 354, 361, 371, 375, 375, 378, 391, 421, 422, 444, 454, 461, 497, 519, 532, 572, 616, 646, 647, 660, 660, 683, 722]}, "(0, ζ, 0)": {"ζ = 0": [-35, 0, 0, 0, 70, 71, 80, 167, 177, 182, 196, 198, 213, 219, 224, 234, 235, 258, 284, 300, 305, 316, 321, 354, 362, 363, 371, 372, 379, 392, 393, 398, 402, 425, 434, 447, 463, 475, 490, 505, 541, 612, 628, 646, 660, 660, 738, 746], "ζ = 1/2*": [44, 44, 77, 93, 99, 101, 109, 151, 171, 183, 199, 202, 205, 205, 218, 224, 246, 251, 278, 289, 303, 312, 325, 327, 351, 354, 361, 373, 377, 377, 385, 391, 409, 428, 441, 445, 472, 498, 505, 511, 556, 611, 625, 660, 660, 666, 705, 736], "ζ = 1": [66, 89, 108, 121, 127, 128, 135, 137, 170, 175, 196, 198, 202, 207, 212, 225, 228, 259, 273, 280, 284, 303, 304, 327, 334, 354, 361, 371, 375, 375, 378, 391, 421, 422, 444, 454, 461, 497, 519, 532, 572, 616, 646, 647, 660, 660, 683, 722]}, "(0, 0, ζ)": {"ζ = 0": [-35, 0, 0, 0, 71, 80, 84, 167, 177, 182, 196, 198, 213, 219, 225, 234, 235, 258, 287, 305, 316, 320, 321, 338, 354, 362, 363, 371, 372, 379, 398, 402, 413, 420, 443, 447, 475, 483, 505, 510, 541, 581, 635, 646, 660, 660, 738, 746], "ζ = 1/4*": [-24, 27, 33, 54, 62, 72, 84, 153, 179, 183, 196, 198, 213, 224, 228, 229, 234, 247, 301, 307, 313, 315, 334, 334, 354, 360, 360, 373, 374, 378, 395, 396, 411, 419, 443, 448, 480, 488, 493, 514, 550, 578, 635, 643, 660, 660, 740, 745], "ζ = 1/2": [37, 37, 53, 53, 58, 58, 117, 117, 182, 182, 197, 197, 219, 219, 230, 230, 235, 235, 311, 311, 311, 311, 337, 337, 357, 357, 366, 366, 376, 376, 391, 391, 414, 414, 446, 446, 484, 484, 503, 503, 567, 567, 638, 638, 660, 660, 743, 743]}}, "density_of_states": {"bin_width_cm-1": 40, "percent_of_modes": [1, 5, 6, 5, 6, 6, 6, 8, 8, 11, 8, 6, 7, 2, 2, 4, 5, 3, 1], "percent_imaginary": 0.2}, "mean_frequency_cm-1": null, "zero_point_energy_meV_per_atom": null, "vibrational_entropy_J_per_K_mol_atoms": null, "isochoric_heat_capacity_J_per_K_mol_atoms": null}, "structure": {"cell": {"a": 3.602, "b": 9.882, "c": 9.649}, "sites": [["Li", "8f", 0, 0.1214, 0.0661], ["Al", "4c", 0, 0.8132, 0.25], ["F", "4c", 0, 0.2984, 0.25], ["F", "8f", 0, 0.0606, 0.6195], ["F", "8f", 0, 0.3133, 0.6129]], "relaxed_in": "r²SCAN", "starting_structure": "a calculated one from the Alexandria database"}, "ground_state": {"method": "r²SCAN", "program": "our DFT code", "energy_above_hull_meV_per_atom": 19, "magnetic_order": "none"}, "notes_on_the_results": {"notes": ["There are imaginary modes at 2 of the 6 wavevectors that were calculated. The lowest calculated mode is 35i cm⁻¹ at Γ. It has 87% of its kinetic energy on F and 13% on Li. F moves furthest. So the crystal would distort at 0 K, unless zero-point motion prevents it. Heat can make such a structure stable, which harmonic phonons can't show.", "The sums over the modes don't count as values, since they need every mode to be real. With every imaginary mode, which is 0.2% of all, taken as a real one of the same size, the sums over the zone give a mean frequency of 351 cm⁻¹, a zero-point energy of 65.2 meV per atom, and at 298 K an entropy of 19.7 and a heat capacity of 19.3 J/(K·mol of atoms)."]}, "run_times": {"this_property": ["Our DFT code, r²SCAN single point, 17 runs (16 atoms, 64 k-points): 21 to 39 s each on 4 vCPUs (Intel Xeon), summing to 8.0 min.", "Our DFT code, r²SCAN single point, 49 runs (32 atoms, 32 k-points): 6 to 18 s each on 16 vCPUs, summing to 8.1 min.", "Our DFT code, r²SCAN DFPT permittivity and Born charges with their ground state (16 atoms, 80 k-points, further k-points of its own for the field's response): 9 s on 16 vCPUs (AMD EPYC).", "phonopy, phonon spectrum and thermal properties from given force constants (16 atoms): 12 s on 4 vCPUs (Intel Xeon).", "phonopy, phonon density of states from given force constants (16 atoms): 5 s on 4 vCPUs (Intel Xeon).", "phonopy, phonon dispersion from given force constants (16 atoms): 1 s on 4 vCPUs (Intel Xeon).", "Together these used 2.7 vCPU-hours."]}}